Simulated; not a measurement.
{"material": "amorphous Ge₂₆Te₆₆S₈", "family": "selector and phase-change alloys", "design": {"base": "Te", "second": "Ge", "second_percent": 26, "third": "S", "third_percent": 8, "fourth": null, "fourth_percent": 0}, "nominal_atomic_percent": {"Ge": 26.0, "S": 8.0, "Te": 66.0}, "method": "One cell of this glass, which learned potentials quenched from the melt and DFT then relaxed. One cell's values scatter about the glass's. The melts were cooled under a load, which was chosen to bring six trial glasses near their measured densities. So fast a quench leaves more disorder than a real glass has, and the composition may really crystallise or unmix. VASP then calculated the cells in r²SCAN+rVV10 at one k-point, without spin. A cell counts as relaxed if no force is over 0.15 eV/Å. A learned potential proposes how the ions follow a strain or a field, and directions in which it slides are pinned. That can leave one cell's modulus a fifth too high. The moduli are Voigt's averages, an upper bound. Neighbours are counted within 0.4 Å of the sum of their covalent radii but not across four-membered rings, and their means are over the atoms. The mean bond length averages each kind of bond's median. The formation energy is from the elements' crystals and molecules, whose runs had their own cutoff and k-meshes, with no correction. The electrons' responses are plain r²SCAN's. The spectrum is of independent electrons on a finer mesh, with the empty bands raised by HSE06's shift. Tauc's line is fitted where α is 100,000 to 400,000 per cm. The index is at 1550 nm, from that spectrum alone. The index leaves out the defects' absorption, below the Tauc gap or under 0.25 eV in r²SCAN. A nearly gapless cell's index can be a fifth from the others'.", "check_against_measurements": {"summary": "Against measurements on chalcogenide films and glasses, this method's mean error, and its root-mean-square error in a change, were: density 3% low and 4% (32 cases, and 1 with no value); Young's modulus 14% low and 20% (32 cases); index 7% high and 11% (18 cases); dielectric constant κ 4% high and 24% (8 cases, and 2 with no value); Tauc gap 22% low and 29% (27 cases). Over amorphous materials of all sorts, they were 1% high and 2% for 50 bond lengths, and 1% high and 13% for 53 coordination numbers. Between like materials the Tauc gap did no better than predicting no change. There were too few cases to judge dielectric constant κ. No formation energy or thermal conductivity was compared.", "properties": {"density": {"bar": "met", "least_change_taken_as_resolved": "10%"}, "Young's modulus": {"bar": "missed, with an error in a change of 20%, against a bar of 13% and 44% for predicting no change", "least_change_taken_as_resolved": "22%"}, "refractive index": {"bar": "missed, with an error in a change of 11%, against a bar of 3.5% and 22% for predicting no change", "least_change_taken_as_resolved": "13%"}, "mean bond length": {"bar": "missed, with an error in a change of 2.7% among films, against a bar of 2% and 22% for predicting no change", "least_change_taken_as_resolved": "4%"}, "mean coordination number": {"bar": "missed, with an error in a change of 13% (15% among films), against a bar of 10% and 69% for predicting no change", "least_change_taken_as_resolved": "17%"}}, "failed": {"Tauc gap, between like materials": "an error in a change of 29%, against a bar of 9% and 24% for predicting no change"}}, "atoms_in_the_cell": {"Ge": 26, "S": 8, "Te": 66}, "density_g_per_cm3": 5.223, "youngs_modulus_gpa": 20.542, "mean_coordination": 2.66, "mean_bond_length_angstrom": 2.654, "formation_energy_ev_per_atom": 0.033, "bulk_modulus_gpa": 17.437, "shear_modulus_gpa": 7.879, "failures": [], "structure_from_the_learned_potential": {"cubic_cell_side_angstrom": 14.965, "positions_angstrom": {"Ge": [[11.418, 5.531, 10.402], [3.917, 12.903, 9.576], [9.973, 12.408, 13.07], [3.316, 7.797, 5.164], [9.442, 8.529, 10.113], [2.016, 11.388, 10.102], [4.556, 0.632, 1.239], [13.364, 3.182, 11.744], [14.859, 4.692, 8.797], [0.056, 6.551, 5.953], [5.22, 9.773, 10.713], [11.809, 14.895, 11.354], [13.82, 1.281, 8.299], [6.286, 2.885, 9.022], [0.136, 3.746, 3.792], [5.189, 5.127, 5.596], [9.013, 9.512, 0.29], [2.245, 4.461, 1.361], [7.577, 5.714, 5.894], [0.322, 14.885, 4.956], [5.486, 4.449, 12.592], [7.113, 9.969, 7.582], [3.105, 13.372, 13.057], [10.711, 12.922, 0.413], [10.178, 1.786, 8.165], [7.806, 0.39, 6.03]], "S": [[13.745, 5.308, 10.908], [9.768, 1.375, 5.876], [1.149, 8.313, 5.015], [1.054, 4.572, 5.712], [14.798, 6.911, 8.141], [0.261, 5.297, 2.203], [0.663, 0.917, 7.079], [5.855, 11.828, 10.06]], "Te": [[12.564, 12.286, 12.4], [7.734, 7.045, 0.401], [13.269, 12.163, 3.245], [3.604, 5.188, 10.902], [3.832, 6.467, 7.334], [6.036, 8.654, 2.571], [8.75, 4.617, 3.832], [7.738, 12.74, 5.634], [2.509, 6.384, 14.436], [14.703, 9.42, 0.796], [11.817, 6.007, 1.417], [3.787, 14.952, 11.12], [0.113, 11.856, 8.428], [2.544, 11.752, 2.71], [7.653, 2.382, 0.103], [11.488, 10.673, 1.508], [12.641, 14.429, 14.613], [9.739, 7.08, 2.937], [6.775, 7.997, 9.521], [4.96, 12.109, 14.39], [1.608, 1.694, 3.339], [10.369, 6.995, 12.335], [13.748, 7.716, 13.9], [11.297, 10.298, 6.591], [2.228, 0.084, 14.848], [9.147, 14.348, 11.632], [6.428, 1.596, 4.089], [8.125, 4.614, 8.227], [8.647, 8.184, 6.047], [4.536, 2.619, 5.805], [12.543, 3.446, 7.593], [3.001, 9.073, 9.549], [9.314, 14.156, 2.286], [6.808, 0.373, 8.444], [6.607, 14.766, 14.598], [3.944, 13.648, 7.077], [12.936, 9.253, 4.388], [0.456, 13.188, 1.519], [4.842, 9.515, 13.335], [11.898, 14.481, 8.551], [13.831, 3.389, 14.279], [7.124, 2.745, 11.492], [7.343, 11.01, 1.767], [12.38, 10.064, 10.409], [10.138, 1.656, 1.496], [6.507, 6.863, 12.805], [10.651, 4.751, 14.21], [8.468, 10.358, 12.775], [4.862, 3.466, 14.926], [12.564, 3.188, 3.804], [0.042, 1.51, 10.667], [2.457, 8.654, 1.105], [9.317, 10.957, 8.957], [4.194, 6.088, 3.36], [1.605, 3.333, 13.845], [10.446, 12.506, 5.013], [4.719, 9.955, 4.824], [14.569, 8.787, 11.454], [12.635, 6.498, 4.967], [4.33, 13.799, 3.308], [3.66, 3.113, 9.109], [1.906, 11.84, 6.345], [12.78, 0.478, 4.274], [1.204, 11.668, 12.545], [10.563, 6.89, 8.168], [10.813, 3.0, 11.263]]}}, "structure_relaxed_by_dft": {"cubic_cell_side_angstrom": 14.977, "positions_angstrom": {"Ge": [[11.515, 5.485, 10.44], [3.891, 12.893, 9.419], [9.739, 12.566, 13.033], [3.393, 7.772, 5.169], [9.446, 8.312, 10.125], [1.937, 11.456, 9.926], [4.536, 0.683, 1.237], [13.561, 3.237, 11.78], [14.946, 4.705, 8.655], [0.076, 6.626, 5.838], [5.191, 9.74, 10.606], [11.726, 14.943, 11.378], [14.013, 1.223, 8.475], [6.328, 3.084, 8.967], [0.184, 3.61, 3.687], [5.268, 5.129, 5.837], [8.677, 9.739, 0.108], [2.526, 4.099, 1.402], [7.67, 5.762, 5.994], [0.652, 14.809, 5.316], [5.897, 4.641, 12.688], [7.172, 9.814, 7.531], [2.941, 13.647, 12.818], [10.237, 12.957, 0.457], [10.293, 1.743, 8.183], [7.76, 0.459, 6.116]], "S": [[13.864, 5.32, 10.819], [9.811, 1.241, 5.918], [1.252, 8.302, 4.881], [0.902, 4.551, 5.655], [14.776, 6.917, 8.041], [0.553, 5.121, 2.093], [0.943, 0.937, 7.392], [5.812, 11.798, 9.924]], "Te": [[12.396, 12.466, 12.637], [8.073, 7.146, 0.352], [12.752, 13.15, 3.536], [3.702, 5.288, 11.344], [3.753, 6.511, 7.411], [6.167, 8.474, 2.697], [8.534, 4.719, 3.728], [7.441, 12.782, 5.959], [3.105, 6.2, 14.661], [0.045, 8.986, 0.903], [12.102, 5.851, 1.587], [3.861, 0.078, 10.853], [0.132, 11.75, 8.081], [1.958, 11.886, 2.107], [7.938, 2.085, 14.872], [11.047, 10.473, 0.963], [11.936, 14.791, 14.858], [9.883, 7.034, 2.838], [6.773, 7.829, 9.477], [4.682, 12.225, 14.129], [1.75, 1.566, 3.486], [10.396, 6.88, 12.344], [14.242, 7.508, 13.744], [11.348, 10.462, 6.798], [2.141, 0.257, 14.82], [9.075, 14.354, 11.333], [6.438, 1.82, 4.224], [8.435, 4.695, 8.288], [8.829, 8.142, 6.041], [4.488, 2.681, 6.065], [12.665, 3.243, 7.499], [2.896, 9.085, 9.561], [8.515, 13.672, 2.364], [6.747, 0.506, 8.505], [6.393, 14.685, 14.409], [3.92, 13.623, 6.916], [12.964, 9.702, 4.541], [14.615, 13.273, 1.505], [4.732, 9.525, 13.217], [12.062, 14.425, 8.651], [13.963, 3.529, 14.328], [7.222, 2.805, 11.489], [6.919, 11.01, 1.613], [12.351, 10.37, 10.632], [9.267, 1.389, 2.373], [6.588, 7.173, 12.828], [11.022, 4.505, 14.347], [8.425, 10.392, 12.561], [5.786, 3.974, 0.269], [12.628, 2.954, 3.365], [0.191, 1.487, 10.82], [2.826, 8.478, 1.221], [9.218, 10.79, 9.091], [4.406, 5.98, 3.502], [1.873, 2.883, 13.833], [9.909, 12.113, 4.896], [4.732, 9.946, 4.696], [14.576, 8.94, 11.409], [12.728, 6.927, 4.732], [3.927, 13.659, 3.003], [3.707, 3.404, 9.33], [2.132, 11.587, 6.169], [12.993, 0.602, 4.969], [1.041, 11.944, 12.31], [10.748, 6.827, 8.203], [11.048, 2.918, 11.277]]}}, "run_times": ["melt and quench on a learned NEP in LAMMPS, and an anneal on PET-MAD-S 1.6, 6 runs (100 atoms): 719 to 1,628 s each on 4 vCPUs (AMD EPYC, Intel Xeon).", "r²SCAN+rVV10 relaxation in VASP, 6 runs (100 atoms): 789 to 2,393 s each on 16 vCPUs (AMD EPYC, Intel Xeon).", "r²SCAN response to a field in VASP, 4 runs (100 atoms): 6,275 to 11,010 s each on 16 vCPUs (AMD EPYC).", "r²SCAN+rVV10 force constants in VASP, 3 runs (100 atoms): 537 to 764 s each on 16 vCPUs (AMD EPYC, Intel Xeon).", "r²SCAN+rVV10 elastic constants in VASP, 6 runs (100 atoms): 1,624 to 2,258 s each on 16 vCPUs (AMD EPYC).", "HSE06 levels in VASP, 4 runs (100 atoms): 247 to 415 s each on 16 vCPUs (AMD EPYC, Intel Xeon).", "r²SCAN optical spectrum in VASP, 4 runs (100 atoms): 589 to 1,550 s each on 16 vCPUs (AMD EPYC, Intel Xeon)."]}